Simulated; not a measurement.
{"formula": "AgIO3", "space_group": "Pbca", "property": "the gap in a hybrid made for molecules, with unscreened exchange at long range", "method": {"name": "a long-range corrected hybrid, starting from the crystal as relaxed in r²SCAN+rVV10", "program": "dft", "settings": {"hybrid": "CAM-B3LYP"}, "run_in": "CAM-B3LYP", "as_run": ["The DFT code calculated the crystal as relaxed in r²SCAN+rVV10, with no atom moved, in CAM-B3LYP, which has 19% exact exchange at short range and 65% at long range, with parameters fitted to molecules."], "in_general": "CAM-B3LYP (Yanai et al., 2004) and LC-ωPBE (Vydrov and Scuseria, 2006) lack a crystal's screening. Spin–orbit coupling and zero-point motion are left out. Allowing for those, in our tests CAM-B3LYP's gaps were 1 to 3 eV too wide in semiconductors and main-group oxides, and LC-ωPBE's 4 to 5, reaching 5 and 7 with partly filled d shells. CAM-B3LYP was within about 1 eV in alkali halides and alkaline-earth fluorides. The DFT code gives the levels and the moments. Our own scripts find the band edges, taking levels between the k-mesh's points from a like hybrid of shorter range."}, "notes": ["The DFT code calculated the crystal as relaxed in r²SCAN+rVV10, with no atom moved, in CAM-B3LYP, which has 19% exact exchange at short range and 65% at long range, with parameters fitted to molecules."], "values": {"band_gap_by_CAM-B3LYP_in_eV": 6.94}, "structure": {"cell": {"a": 5.367, "b": 7.411, "c": 15.127}, "sites": [["Ag", "8c", 0.2399, 0.1543, 0.2109], ["I", "8c", 0.2243, 0.5969, 0.9189], ["O", "8c", 0.0133, 0.7099, 0.4137], ["O", "8c", 0.0164, 0.5778, 0.0878], ["O", "8c", 0.1719, 0.0968, 0.8037]], "relaxed_in": "r²SCAN+rVV10", "starting_structure": "a calculated one from the Materials Project"}, "notes_on_the_results": {"notes": ["Band gap (CAM-B3LYP): 6.94 eV, indirect, from a point near k = (0, 0.33, 0) to Γ. At their nearest, the two edges' k-points lie 0.28 Å⁻¹ apart. The least direct gap is 7.03 eV, at Γ. r²SCAN+rVV10's own gap is 2.68 eV, and its least direct gap is 2.70 eV. Here k is in the reciprocal axes of the conventional cell."]}, "run_times": {"this_calculation": ["CAM-B3LYP single point (40 atoms, 18 k-points): 5.0 min on 32 vCPUs (Intel Xeon).", "The DFT code, double-range-separated hybrid single point with band energies (40 atoms, 18 k-points, bands at 7 k-points): 4.8 min on 32 vCPUs (AMD EPYC).", "Together these used 5.2 vCPU-hours."]}}